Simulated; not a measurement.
{"formula": "NiAu3Zn", "space_group": "Cmcm", "property": "Bader charges", "method": {"name": "r²SCAN, with Bader's analysis of the density", "program": "our DFT code", "known_error": "In our tests on over 100 crystals, our DFT code's and VASP's mean charges of an element differed by 0.01 e in the median, and by about 0.3 e at most, in perchlorates, where our DFT code's match a calculation with all the electrons."}, "notes": ["Sites are numbered by element in the order of the structure's list, and are given only where an element's atoms differ by 0.05 e or more.", "A Bader charge is not an oxidation state: in a salt it's usually smaller, and in an alloy it also counts how the atoms share the space.", "Our own script averages the atoms' charges, and gives any maximum of the density on a bond between two like atoms of a non-metal or metalloid to those atoms.", "Electrons between the atoms, as in an electride, count as an atom's unless the density has a maximum there.", "The values leave out spin–orbit coupling."], "structure": {"cell": {"a": 4.119, "b": 17.988, "c": 4.116}, "sites": [["Ni", "4c", 0, 0.1541, 0.25], ["Au", "4c", 0, 0.5598, 0.25], ["Au", "4c", 0, 0.7504, 0.25], ["Au", "4c", 0, 0.9416, 0.25], ["Zn", "4c", 0, 0.3463, 0.25]], "relaxed_in": "r²SCAN", "starting_structure": "a calculated one from the Alexandria database"}, "values": {"mean_charges_e": {"Ni": 0.28, "Au": -0.32, "Zn": 0.69}, "charges_of_unlike_sites_e": {"Au1": -0.26, "Au2": -0.46, "Au3": -0.25}, "mean_basin_volumes_Å3": {"Ni": 11.2, "Au": 18.2, "Zn": 10.5}}, "ground_state": {"method": "r²SCAN", "program": "our DFT code", "energy_above_hull_meV_per_atom": 39, "magnetic_order": "none"}, "run_times": {"this_property": ["Our DFT code, r²SCAN single point with Bader charges (10 atoms, 576 k-points): 48 s on 4 vCPUs (AMD EPYC)."]}}